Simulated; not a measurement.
{"formula": "CaV4O9", "space_group": "P4/n", "property": "a calculation that gave no result", "of": {"calculation": "a search for hops in a learned potential", "settings": {"ion": "Ca", "by": "interstitial"}}, "method": {"name": "a search for hops in a learned potential, for the crystal as relaxed in r²SCAN+U (U = 1 eV on V)", "program": "UPET 0.3.1, and the DFT code"}, "notes": ["The remaining notes are on the crystal's structure and ground state.", "r²SCAN+U can choose the wrong magnetic order, or give one to a crystal that really has none.", "A U can give moments to a compound with one d electron that really has none, as it does the metal SrVO₃, and VO₂, whose ions really pair."], "caution": "The crystal's structure or ground state is in some doubt; see the notes after the results.", "structure": {"origin_choice": 2, "cell": {"a": 8.302, "c": 5.012}, "sites": [["Ca", "2c", 0.25, 0.25, 0.3363], ["V", "8g", 0.0366, 0.6589, 0.1304], ["O", "2a", 0.25, 0.75, 0], ["O", "8g", 0.0005, 0.3225, 0.5557], ["O", "8g", 0.0435, 0.1431, 0.0338]], "relaxed_in": "r²SCAN+U (U = 1 eV on V)", "starting_structure": "a measured one from the Crystallography Open Database"}, "ground_state": {"method": "r²SCAN+U", "program": "dft", "energy_above_hull_meV_per_atom": 8, "magnetic_order": "antiferromagnetic", "kind_of_order_is_decided_in_this_method": false}, "notes_on_the_results": {"notes": ["No barrier is given for interstitial Ca, since the search in the learned potential failed to reach the saddle of a hop that may decide the barrier. So DFT had no sound path to calculate. The search ran in the learned potential PET-OMat, in a supercell of 56 atoms that repeats every 8.3 Å, with the crystal's lattice held. The interstitial and its saddles were then relaxed again in a cell of 224 atoms (15.4 Å), whose energies are given. The potential has no notion of charge. The interstitial can rest in several forms. Form A is at (0.25, 0.75, 0.50), with 6 O at 2.25 to 2.46 Å and 4 V at 2.89 Å. Form B, which is 2.07 eV higher, is a pair of Ca atoms 2.95 Å apart that share one Ca site (2 atoms of O have moved up to 1.1 Å). Energies are counted from the interstitial's lowest form. The interstitial's lowest hops are one from form A to form B, in which 2 atoms move together, by 2.91 and 1.50 Å, with its saddle at 2.09 eV; one from form B to form B, in which the interstitial only turns in place, 2 atoms moving by 2.10 and 2.07 Å, at 2.09 eV; one from form A to form B, in which 2 atoms move together, by 3.83 and 1.50 Å, at 2.10 eV; one from form B to form B, in which 3 atoms move, but not in step, by 5.40, 1.52 and 1.50 Å, at 2.23 eV; one from form A to form B, in which 3 atoms move together, by 4.93, 4.24 and 1.50 Å, at 4.03 eV. Of 14 candidate hops, 8 were followed to a saddle, and 3 of those proved to be several hops in a row. As the potential relaxes them, without DFT, the hops that it followed to a saddle cross the crystal in the ab plane at 2.09 eV, which is at best an upper limit. That figure doesn't count as a value. Halfway along, and roughly relaxed by the potential in the smaller cell, one hop whose saddle wasn't reached lies at 1.65 eV (though its saddle is probably over 1.75). The search broke down there, so that is no result. Its band had its highest image at 2.61 eV when given up, which is no result either. Every barrier, place, length and energy here, but the perfect crystal's, comes from structures that the learned potential relaxed and DFT didn't. Fixed settings of the search for hops, unless a run says otherwise: BFGS relaxes the defect's forms to 0.015 eV/Å or for 150 steps, whichever comes first. Each hop is first relaxed halfway along, in up to 5 of the roomiest ways past the atoms in between. Only hops that may bear on a barrier, and a few more, get a band, by one of those ways. Another way gets one only if its middle lies below that band's top, so a lower way can be missed. A band starts with 5 to 9 images between its ends, and has springs of 1 eV/Å² and the improved tangent. FIRE moves it to 0.3 eV/Å or for 25 steps, and then, with its top image climbing and looser limits for the others, to 0.04 eV/Å or for 80 steps. A band that passes a resting place is split there. A top image that hasn't settled is then moved on its own, by BFGS. A hop is given up if its ends relax to other places, if over 0.12 eV/Å is left on its top image, or if an atom jumps over 2.2 Å between images. In a larger cell BFGS relaxes each form and saddle to 0.01 eV/Å or for 110 steps, with a saddle kept from moving along its band. Any band still running 120 minutes into the search is stopped, and so is any relaxation at 180 minutes. Within one search, any second potential only recalculates the energies, with no atom moved, and its figures aren't given here.", "The remaining notes are on the crystal's structure and ground state.", "Learned potentials relaxed some other structures of this formula and put them higher, and DFT didn't calculate them, so one may still be lower.", "The magnetic order is undecided, since the lowest states are too close to rank with confidence."]}, "run_times": {"this_calculation": ["The learned potential PET-OMat, relaxations and nudged elastic bands for an interstitial's hops, then single points of the smaller cell in MACE-MPA-0 (57 atoms, at least 8 paths, minima and saddles relaxed again with 225 atoms): 40 min on 16 vCPUs (Intel Xeon)."]}}